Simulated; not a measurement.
{"formula": "Co2Ge", "space_group": "P6_3/mmc", "property": "a calculation that gave no result", "of": {"calculation": "a slab", "settings": {"faces": 3, "most_electrons": 2100, "hybrid_electrons": 1200, "states": true, "thickness": 12, "hybrid": false}, "face": "(1 0 -1 1)", "cut": "2 of 3"}, "method": {"name": "a slab, for the crystal as relaxed in r²SCAN", "program": "dft"}, "notes": ["The remaining notes are on the crystal's structure and ground state.", "A real form can lie above another if it is made at high pressure or temperature. DFT can also misrank two forms, as r²SCAN puts rutile above anatase, and hcp Co above bcc.", "r²SCAN puts the magnetic metals Cr, Fe and Co too low in energy beside many of their compounds, so one that has been made can seem unstable, most of all where that element is among its competing phases.", "r²SCAN can give a metal moments that are too large, or that the real one lacks, and can choose the wrong order."], "caution": "The crystal's structure or ground state is in some doubt; see the notes after the results.", "structure": {"cell": {"a": 4.034, "c": 4.901}, "sites": [["Co", "2a", 0, 0, 0], ["Co", "2c", "1/3", "2/3", 0.25], ["Ge", "2d", "1/3", "2/3", 0.75]], "relaxed_in": "r²SCAN", "starting_structure": "a calculated one from the Materials Project"}, "ground_state": {"method": "r²SCAN", "program": "dft", "energy_above_hull_meV_per_atom": 138, "magnetic_order": "antiferromagnetic"}, "notes_on_the_results": {"notes": ["The slab of (1 0 -1 1) gave no values. A run needed more time or memory than it was given.", "The remaining notes are on the crystal's structure and ground state.", "Another structure of this formula, one from the Materials Project in space group Pnma, lies 56 meV per atom below the crystal.", "In its magnetic order, a distortion strains the crystal by up to 1.3% and shifts atoms by up to 0.09 Å, which is averaged out in the structure that is given."]}, "run_times": {"this_calculation": ["The learned potential PET-OMat, first guess at the structure, which DFT may not use (12 atoms): 9 s on 4 vCPUs (AMD EPYC).", "The learned potential PET-OMat, screening and relaxations of candidate slabs, 4 runs (at most 96 atoms): from 68 s (1 face) to 6.1 min (11 faces) on 16 vCPUs, summing to 11 min.", "r²SCAN relaxation in a fixed cell, with its SCF unconverged, 4 runs (84 atoms, 20 k-points, spin-polarised, cell with vacuum): 50 min to 2.0 h each on 32 vCPUs (AMD EPYC), summing to 5.7 h.", "r²SCAN relaxation in a fixed cell, with its SCF unconverged, 7 runs (spin-polarised, cell with vacuum): from 30 min (48 atoms, 30 k-points) to 4.6 h (72 atoms, 24 k-points) on 16 vCPUs (AMD EPYC), summing to 11 h.", "r²SCAN relaxation in a fixed cell, out of memory, 6 runs (spin-polarised, cell with vacuum): from 6 s (84 atoms, 20 k-points) to 9 s (48 atoms, 30 k-points) on 32 vCPUs (AMD EPYC), summing to 40 s.", "r²SCAN relaxation in a fixed cell, unfinished, 2 runs (72 atoms, 24 k-points, spin-polarised, cell with vacuum): 6.9 to 7.1 h each on 16 vCPUs (AMD EPYC).", "Together these used 583 vCPU-hours."]}}